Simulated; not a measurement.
{"material": "amorphous Hf₀.₈Sr₀.₂O₁.₁N₀.₄₇ on GaN", "family": "amorphous insulators on GaN and silicon carbide", "design": {"channel": "GaN", "host": "Hf", "guest": "Sr", "share": 0.2, "nitrogen": 0.3}, "what": "one periodic stack of amorphous Hf₀.₈Sr₀.₂O₁.₁N₀.₄₇ and GaN(0001), with two interfaces", "formula": "Ga120Hf34Sr8H18N142O52", "method": "Quenched from the melt with the learned potential PET-MAD, and partly relaxed in r²SCAN with the channel's inner planes held. The barriers use this stack's line-up, HSE06 edges for the channel, and dielectric-dependent PBE0 edges for the vibrating glass. The channel is two mirrored halves, whose backs are capped with hydrogen and face each other across a gap.", "check_against_measurements": {"summary": "Barriers for holes were compared with 18 photoemission values from three groups, mostly of simple oxides on GaN. A change of insulator within one group's values was 0.63 eV off, against 1.03 eV for predicting no change, but among the metal oxides alone it was hardly better than predicting no change. Barriers for electrons failed the same check (1.6 eV off, no better than no change), and oxynitrides, the interface's own dipole and the other properties are unchecked.", "properties": {"barrier for holes": {"bar": "missed, with an error in a change of 0.63 eV, where 0.5 was allowed and predicting no change gives 1.03", "least_change_taken_as_resolved": "0.65 eV"}}, "failed": {"barrier for electrons": "an error in a change of 1.63 eV, against a bar of 0.50 and 1.60 for predicting no change"}}, "known_limit": "Against 12 measured cases on GaN and SiC, ten of this method's conduction edges were within about 0.8 eV, as often high as low. MgO's was about 3 eV too low, and that of an oxide of Al and Ti 1.5 eV too high. So a change in the barrier for electrons between insulators was no better than predicting none.", "caveats": ["By our own rule, a cell is partly crystallised if its cations' strongest Bragg peak is over half a perfect crystal's. Glassy ones have 0.15 to 0.4 of it, and some lie between.", "The hybrid's gaps of these glasses can miss those of real films by about 2 eV either way. Silica's is 9.9 eV against a measured 8.9 (Afanas'ev and Stesmans, 2000), and MgO's barriers on GaN are 2.3 eV for holes and 0.1 for electrons, against a measured 1.2 and 2.8 (Supardan and colleagues, 2019)."], "against_photoemission": "This very pair wasn't compared. In the check's HfO₂ on GaN, the barrier for holes is 0.31 eV above the median of 2 series of measurements (whose values span 1.3 eV). Nitrogen moves the valence edge, and this design may miss by another amount.", "quench_ps": 13.8, "partly_crystallised": false, "strongest_bragg_peak_of_the_cations": 0.292, "barriers_ev": {"electrons": 1.115, "holes": 0.139}, "r2scan_gap_at_one_k_point_ev": 1.283, "largest_force_left_ev_angstrom": 0.141, "structure_from_learned_potential": {"lattice_angstrom": [[9.567, 5.524, 0.0], [-9.567, 5.524, 0.0], [0.0, 0.0, 46.845]], "sites_fractional": [["Ga", 0.9987, 0.5007, 0.5988], ["Ga", 0.1604, 0.8343, 0.6004], ["Ga", 0.9952, 0.9976, 0.594], ["Ga", 0.1603, 0.3318, 0.6048], ["Ga", 0.3307, 0.6702, 0.6014], ["Ga", 0.3309, 0.1649, 0.5906], ["Ga", 0.4969, 0.499, 0.5998], ["Ga", 0.665, 0.8334, 0.5968], ["Ga", 0.4986, 0.9957, 0.5977], ["Ga", 0.6668, 0.3309, 0.5991], ["Ga", 0.8265, 0.6619, 0.5997], ["Ga", 0.8255, 0.1656, 0.5967], ["N", 0.1647, 0.6701, 0.5864], ["N", 0.3276, 0.9961, 0.5848], ["N", 0.1658, 0.1715, 0.5855], ["N", 0.3259, 0.4969, 0.5877], ["N", 0.495, 0.8288, 0.584], ["N", 0.4995, 0.3333, 0.5859], ["N", 0.6623, 0.6622, 0.5846], ["N", 0.8296, 0.0011, 0.5832], ["N", 0.6606, 0.1654, 0.5837], ["N", 0.831, 0.497, 0.5851], ["N", 0.9962, 0.8295, 0.5846], ["N", 0.9991, 0.3328, 0.5863], ["Ga", 0.167, 0.6672, 0.5442], ["Ga", 0.3324, 0.997, 0.5425], ["Ga", 0.1653, 0.1689, 0.5426], ["Ga", 0.3316, 0.4996, 0.5451], ["Ga", 0.4989, 0.8318, 0.5432], ["Ga", 0.5027, 0.336, 0.5428], ["Ga", 0.6665, 0.6661, 0.5434], ["Ga", 0.8316, 0.9999, 0.5423], ["Ga", 0.666, 0.1668, 0.5428], ["Ga", 0.8336, 0.4999, 0.5436], ["Ga", 0.9997, 0.8312, 0.5432], ["Ga", 0.0008, 0.3337, 0.5441], ["N", 0.0, 0.5, 0.5298], ["N", 0.1667, 0.8333, 0.5298], ["N", 0.0, 0.0, 0.5298], ["N", 0.1667, 0.3333, 0.5298], ["N", 0.3333, 0.6667, 0.5298], ["N", 0.3333, 0.1667, 0.5298], ["N", 0.5, 0.5, 0.5298], ["N", 0.6667, 0.8333, 0.5298], ["N", 0.5, 0.0, 0.5298], ["N", 0.6667, 0.3333, 0.5298], ["N", 0.8333, 0.6667, 0.5298], ["N", 0.8333, 0.1667, 0.5298], ["Ga", 0.0, 0.5, 0.4881], ["Ga", 0.1667, 0.8333, 0.4881], ["Ga", 0.0, 0.0, 0.4881], ["Ga", 0.1667, 0.3333, 0.4881], ["Ga", 0.3333, 0.6667, 0.4881], ["Ga", 0.3333, 0.1667, 0.4881], ["Ga", 0.5, 0.5, 0.4881], ["Ga", 0.6667, 0.8333, 0.4881], ["Ga", 0.5, 0.0, 0.4881], ["Ga", 0.6667, 0.3333, 0.4881], ["Ga", 0.8333, 0.6667, 0.4881], ["Ga", 0.8333, 0.1667, 0.4881], ["N", 0.1667, 0.6667, 0.4744], ["N", 0.3333, 1.0, 0.4744], ["N", 0.1667, 0.1667, 0.4744], ["N", 0.3333, 0.5, 0.4744], ["N", 0.5, 0.8333, 0.4744], ["N", 0.5, 0.3333, 0.4744], ["N", 0.6667, 0.6667, 0.4744], ["N", 0.8333, 1.0, 0.4744], ["N", 0.6667, 0.1667, 0.4744], ["N", 0.8333, 0.5, 0.4744], ["N", 0.0, 0.8333, 0.4744], ["N", 1.0, 0.3333, 0.4744], ["Ga", 0.1667, 0.6667, 0.4326], ["Ga", 0.3333, 1.0, 0.4326], ["Ga", 0.1667, 0.1667, 0.4326], ["Ga", 0.3333, 0.5, 0.4326], ["Ga", 0.5, 0.8333, 0.4326], ["Ga", 0.5, 0.3333, 0.4326], ["Ga", 0.6667, 0.6667, 0.4326], ["Ga", 0.8333, 1.0, 0.4326], ["Ga", 0.6667, 0.1667, 0.4326], ["Ga", 0.8333, 0.5, 0.4326], ["Ga", 0.0, 0.8333, 0.4326], ["Ga", 1.0, 0.3333, 0.4326], ["N", 0.0, 0.5, 0.419], ["N", 0.1667, 0.8333, 0.419], ["N", 0.0, 0.0, 0.419], ["N", 0.1667, 0.3333, 0.419], ["N", 0.3333, 0.6667, 0.419], ["N", 0.3333, 0.1667, 0.419], ["N", 0.5, 0.5, 0.419], ["N", 0.6667, 0.8333, 0.419], ["N", 0.5, 0.0, 0.419], ["N", 0.6667, 0.3333, 0.419], ["N", 0.8333, 0.6667, 0.419], ["N", 0.8333, 0.1667, 0.419], ["Ga", 0.0, 0.5, 0.3772], ["Ga", 0.1667, 0.8333, 0.3772], ["Ga", 0.0, 0.0, 0.3772], ["Ga", 0.1667, 0.3333, 0.3772], ["Ga", 0.3333, 0.6667, 0.3772], ["Ga", 0.3333, 0.1667, 0.3772], ["Ga", 0.5, 0.5, 0.3772], ["Ga", 0.6667, 0.8333, 0.3772], ["Ga", 0.5, 0.0, 0.3772], ["Ga", 0.6667, 0.3333, 0.3772], ["Ga", 0.8333, 0.6667, 0.3772], ["Ga", 0.8333, 0.1667, 0.3772], ["N", 0.1667, 0.6667, 0.3635], ["N", 0.3333, 1.0, 0.3635], ["N", 0.1667, 0.1667, 0.3635], ["N", 0.3333, 0.5, 0.3635], ["N", 0.5, 0.8333, 0.3635], ["N", 0.5, 0.3333, 0.3635], ["N", 0.6667, 0.6667, 0.3635], ["N", 0.8333, 1.0, 0.3635], ["N", 0.6667, 0.1667, 0.3635], ["N", 0.8333, 0.5, 0.3635], ["N", 0.0, 0.8333, 0.3635], ["N", 1.0, 0.3333, 0.3635], ["H", 0.3333, 1.0, 0.3417], ["H", 0.1667, 0.1667, 0.3417], ["H", 0.3333, 0.5, 0.3417], ["H", 0.5, 0.8333, 0.3417], ["H", 0.6667, 0.6667, 0.3417], ["H", 0.6667, 0.1667, 0.3417], ["H", 0.8333, 0.5, 0.3417], ["H", 0.0, 0.8333, 0.3417], ["H", 1.0, 0.3333, 0.3417], ["Ga", 0.999, 0.4988, 0.9988], ["Ga", 0.1674, 0.8357, 0.0018], ["Ga", 0.9998, 0.0005, 0.0016], ["Ga", 0.1622, 0.3315, 0.9969], ["Ga", 0.3276, 0.6637, 0.0002], ["Ga", 0.3296, 0.1666, 0.9998], ["Ga", 0.4966, 0.5, 0.0006], ["Ga", 0.6654, 0.8344, 0.0013], ["Ga", 0.4998, 0.9998, 0.9997], ["Ga", 0.6655, 0.3325, 0.0009], ["Ga", 0.8339, 0.6662, 0.9997], ["Ga", 0.8345, 0.1675, 0.9984], ["N", 0.1644, 0.6656, 0.014], ["N", 0.3358, 0.0035, 0.0135], ["N", 0.1661, 0.1684, 0.0135], ["N", 0.3301, 0.4982, 0.0134], ["N", 0.4967, 0.8319, 0.0129], ["N", 0.4984, 0.3337, 0.0131], ["N", 0.6656, 0.6667, 0.0133], ["N", 0.8306, 0.0003, 0.014], ["N", 0.6654, 0.1661, 0.0135], ["N", 0.832, 0.4989, 0.0135], ["N", 0.9982, 0.832, 0.0146], ["N", 0.999, 0.333, 0.0132], ["Ga", 0.1661, 0.6659, 0.0555], ["Ga", 0.3341, 0.0009, 0.0554], ["Ga", 0.1669, 0.1678, 0.0551], ["Ga", 0.3322, 0.4991, 0.0551], ["Ga", 0.4993, 0.8331, 0.0553], ["Ga", 0.4998, 0.3332, 0.0553], ["Ga", 0.6669, 0.6666, 0.0554], ["Ga", 0.8332, 0.0008, 0.0555], ["Ga", 0.6671, 0.1666, 0.0552], ["Ga", 0.8338, 0.5, 0.0553], ["Ga", 0.9996, 0.833, 0.0558], ["Ga", 0.0003, 0.3334, 0.0547], ["N", 0.0, 0.5, 0.0691], ["N", 0.1667, 0.8333, 0.0691], ["N", 0.0, 0.0, 0.0691], ["N", 0.1667, 0.3333, 0.0691], ["N", 0.3333, 0.6667, 0.0691], ["N", 0.3333, 0.1667, 0.0691], ["N", 0.5, 0.5, 0.0691], ["N", 0.6667, 0.8333, 0.0691], ["N", 0.5, 0.0, 0.0691], ["N", 0.6667, 0.3333, 0.0691], ["N", 0.8333, 0.6667, 0.0691], ["N", 0.8333, 0.1667, 0.0691], ["Ga", 0.0, 0.5, 0.1109], ["Ga", 0.1667, 0.8333, 0.1109], ["Ga", 0.0, 0.0, 0.1109], ["Ga", 0.1667, 0.3333, 0.1109], ["Ga", 0.3333, 0.6667, 0.1109], ["Ga", 0.3333, 0.1667, 0.1109], ["Ga", 0.5, 0.5, 0.1109], ["Ga", 0.6667, 0.8333, 0.1109], ["Ga", 0.5, 0.0, 0.1109], ["Ga", 0.6667, 0.3333, 0.1109], ["Ga", 0.8333, 0.6667, 0.1109], ["Ga", 0.8333, 0.1667, 0.1109], ["N", 0.1667, 0.6667, 0.1246], ["N", 0.3333, 1.0, 0.1246], ["N", 0.1667, 0.1667, 0.1246], ["N", 0.3333, 0.5, 0.1246], ["N", 0.5, 0.8333, 0.1246], ["N", 0.5, 0.3333, 0.1246], ["N", 0.6667, 0.6667, 0.1246], ["N", 0.8333, 1.0, 0.1246], ["N", 0.6667, 0.1667, 0.1246], ["N", 0.8333, 0.5, 0.1246], ["N", 0.0, 0.8333, 0.1246], ["N", 1.0, 0.3333, 0.1246], ["Ga", 0.1667, 0.6667, 0.1663], ["Ga", 0.3333, 1.0, 0.1663], ["Ga", 0.1667, 0.1667, 0.1663], ["Ga", 0.3333, 0.5, 0.1663], ["Ga", 0.5, 0.8333, 0.1663], ["Ga", 0.5, 0.3333, 0.1663], ["Ga", 0.6667, 0.6667, 0.1663], ["Ga", 0.8333, 1.0, 0.1663], ["Ga", 0.6667, 0.1667, 0.1663], ["Ga", 0.8333, 0.5, 0.1663], ["Ga", 0.0, 0.8333, 0.1663], ["Ga", 1.0, 0.3333, 0.1663], ["N", 0.0, 0.5, 0.18], ["N", 0.1667, 0.8333, 0.18], ["N", 0.0, 0.0, 0.18], ["N", 0.1667, 0.3333, 0.18], ["N", 0.3333, 0.6667, 0.18], ["N", 0.3333, 0.1667, 0.18], ["N", 0.5, 0.5, 0.18], ["N", 0.6667, 0.8333, 0.18], ["N", 0.5, 0.0, 0.18], ["N", 0.6667, 0.3333, 0.18], ["N", 0.8333, 0.6667, 0.18], ["N", 0.8333, 0.1667, 0.18], ["Ga", 0.0, 0.5, 0.2218], ["Ga", 0.1667, 0.8333, 0.2218], ["Ga", 0.0, 0.0, 0.2218], ["Ga", 0.1667, 0.3333, 0.2218], ["Ga", 0.3333, 0.6667, 0.2218], ["Ga", 0.3333, 0.1667, 0.2218], ["Ga", 0.5, 0.5, 0.2218], ["Ga", 0.6667, 0.8333, 0.2218], ["Ga", 0.5, 0.0, 0.2218], ["Ga", 0.6667, 0.3333, 0.2218], ["Ga", 0.8333, 0.6667, 0.2218], ["Ga", 0.8333, 0.1667, 0.2218], ["N", 0.1667, 0.6667, 0.2354], ["N", 0.3333, 1.0, 0.2354], ["N", 0.1667, 0.1667, 0.2354], ["N", 0.3333, 0.5, 0.2354], ["N", 0.5, 0.8333, 0.2354], ["N", 0.5, 0.3333, 0.2354], ["N", 0.6667, 0.6667, 0.2354], ["N", 0.8333, 1.0, 0.2354], ["N", 0.6667, 0.1667, 0.2354], ["N", 0.8333, 0.5, 0.2354], ["N", 0.0, 0.8333, 0.2354], ["N", 1.0, 0.3333, 0.2354], ["H", 0.3333, 1.0, 0.2572], ["H", 0.1667, 0.1667, 0.2572], ["H", 0.3333, 0.5, 0.2572], ["H", 0.5, 0.8333, 0.2572], ["H", 0.6667, 0.6667, 0.2572], ["H", 0.6667, 0.1667, 0.2572], ["H", 0.8333, 0.5, 0.2572], ["H", 0.0, 0.8333, 0.2572], ["H", 1.0, 0.3333, 0.2572], ["N", 0.2715, 0.7309, 0.7002], ["Sr", 0.9507, 0.6484, 0.8716], ["Hf", 0.5129, 0.6726, 0.656], ["O", 0.2079, 0.4042, 0.8481], ["Hf", 0.8448, 0.8432, 0.941], ["O", 0.0672, 0.8248, 0.8019], ["N", 0.775, 0.754, 0.7982], ["Hf", 0.3977, 0.404, 0.7665], ["O", 0.8027, 0.1488, 0.6361], ["O", 0.3989, 0.9546, 0.7992], ["Hf", 0.8317, 0.3301, 0.9354], ["O", 0.1849, 0.6773, 0.7578], ["O", 0.1898, 0.8491, 0.8595], ["O", 0.6634, 0.8248, 0.6353], ["Hf", 0.0018, 0.988, 0.8865], ["O", 0.5416, 0.8516, 0.74], ["O", 0.7636, 0.1074, 0.6888], ["N", 0.5989, 0.7338, 0.695], ["N", 0.171, 0.3409, 0.9571], ["Hf", 0.8532, 0.9356, 0.8232], ["Hf", 0.6361, 0.7912, 0.7725], ["N", 0.9338, 0.9706, 0.686], ["N", 0.1611, 0.6741, 0.909], ["N", 0.6675, 0.1671, 0.9103], ["Hf", 0.2238, 0.8208, 0.8194], ["O", 0.4918, 0.3256, 0.9152], ["Hf", 0.1398, 0.263, 0.8165], ["O", 0.6593, 0.8304, 0.9591], ["O", 0.9856, 0.3593, 0.908], ["Hf", 0.6285, 0.1445, 0.6622], ["O", 0.6569, 0.6649, 0.9141], ["Sr", 0.7271, 0.3494, 0.7971], ["O", 0.5318, 0.6043, 0.7496], ["N", 0.0135, 0.3282, 0.7949], ["Hf", 0.3312, 0.8645, 0.6634], ["N", 0.0016, 0.5074, 0.958], ["Hf", 0.3223, 0.834, 0.8896], ["O", 0.1627, 0.1567, 0.9032], ["O", 0.6455, 0.1613, 0.8343], ["Hf", 0.1515, 0.4887, 0.9325], ["N", 0.8382, 0.6539, 0.6391], ["O", 0.9859, 0.8272, 0.9117], ["N", 0.5378, 0.6143, 0.8528], ["Hf", 0.8576, 0.5035, 0.6635], ["O", 0.3407, 0.1767, 0.9593], ["Hf", 0.4085, 0.6577, 0.7209], ["O", 0.3747, 0.2982, 0.7302], ["O", 0.255, 0.2298, 0.7871], ["Hf", 0.3589, 0.5986, 0.8364], ["O", 0.0127, 0.1024, 0.8475], ["Hf", 0.0379, 0.6995, 0.94], ["Sr", 0.3771, 0.9419, 0.7432], ["Hf", 0.4778, 0.6583, 0.9364], ["O", 0.7205, 0.3363, 0.692], ["O", 0.2672, 0.4827, 0.746], ["O", 0.0096, 0.5049, 0.6393], ["Hf", 0.287, 0.2947, 0.9316], ["O", 0.3367, 0.5152, 0.6868], ["N", 0.0095, 0.4595, 0.6991], ["Hf", 0.9456, 0.1168, 0.6566], ["O", 0.1759, 0.8411, 0.9629], ["O", 0.5034, 0.5084, 0.9596], ["Hf", 0.1714, 0.5186, 0.7796], ["O", 0.9913, 0.9966, 0.6328], ["O", 0.5107, 0.8149, 0.9068], ["O", 0.1886, 0.6263, 0.8168], ["N", 0.1286, 0.3095, 0.6475], ["N", 0.9421, 0.6773, 0.6908], ["Hf", 0.679, 0.0158, 0.9338], ["O", 0.1121, 0.8694, 0.7392], ["Hf", 0.0743, 0.664, 0.7209], ["O", 0.7559, 0.4873, 0.8401], ["Sr", 0.1227, 0.0999, 0.7416], ["O", 0.9888, 0.0643, 0.7908], ["O", 0.3337, 0.4957, 0.9135], ["O", 0.8898, 0.5989, 0.7519], ["Sr", 0.7044, 0.5851, 0.7198], ["O", 0.5644, 0.4453, 0.7935], ["Hf", 0.4796, 0.1429, 0.9355], ["O", 0.328, 0.6537, 0.9599], ["Hf", 0.6703, 0.7863, 0.8782], ["O", 0.4909, 0.4937, 0.6398], ["Hf", 0.1652, 0.5045, 0.6676], ["N", 0.8331, 0.6629, 0.9586], ["O", 0.1626, 0.8597, 0.6424], ["Hf", 0.7636, 0.9224, 0.7103], ["N", 0.8152, 0.1655, 0.9587], ["Sr", 0.5909, 0.2862, 0.872], ["O", 0.9849, 0.9882, 0.963], ["O", 0.7032, 0.9451, 0.8497], ["Hf", 0.6653, 0.5013, 0.9357], ["Hf", 0.5632, 0.9608, 0.822], ["O", 0.511, 0.0056, 0.959], ["O", 0.4006, 0.8048, 0.8508], ["Hf", 0.9702, 0.8262, 0.6613], ["Hf", 0.6662, 0.5906, 0.8254], ["O", 0.3106, 0.476, 0.7997], ["O", 0.3736, 0.0218, 0.9034], ["N", 0.4901, 0.9941, 0.6367], ["N", 0.8461, 0.8083, 0.8579], ["Sr", 0.3555, 0.3167, 0.6772], ["O", 0.6785, 0.3256, 0.6389], ["N", 0.7174, 0.9897, 0.7934], ["O", 0.9276, 0.1548, 0.7321], ["N", 0.3286, 0.6804, 0.6426], ["Hf", 0.8448, 0.2812, 0.7151], ["Hf", 0.9415, 0.7827, 0.7677], ["O", 0.772, 0.2522, 0.7547], ["O", 0.7966, 0.481, 0.9091], ["O", 0.6587, 0.3328, 0.9593], ["O", 0.4531, 0.0407, 0.689], ["Sr", 0.8613, 0.1955, 0.8705], ["Hf", 0.8761, 0.153, 0.7731], ["N", 0.828, 0.9706, 0.9059], ["O", 0.4879, 0.7417, 0.8036], ["N", 0.8166, 0.8442, 0.7435]]}, "structure_after_r2scan": {"lattice_angstrom": [[9.567, 5.524, 0.0], [-9.567, 5.524, 0.0], [0.0, 0.0, 46.845]], "sites_fractional": [["Ga", 0.0013, 0.5012, 0.599], ["Ga", 0.1636, 0.8358, 0.6006], ["Ga", 0.9977, 0.9982, 0.5943], ["Ga", 0.1629, 0.3326, 0.605], ["Ga", 0.3339, 0.672, 0.6019], ["Ga", 0.3332, 0.1656, 0.5911], ["Ga", 0.4994, 0.5001, 0.5999], ["Ga", 0.6677, 0.8344, 0.5973], ["Ga", 0.502, 0.9971, 0.5985], ["Ga", 0.6698, 0.332, 0.5997], ["Ga", 0.8288, 0.6625, 0.6005], ["Ga", 0.828, 0.1661, 0.5971], ["N", 0.1672, 0.6712, 0.5865], ["N", 0.3307, 0.9973, 0.5849], ["N", 0.1682, 0.172, 0.5854], ["N", 0.3285, 0.4982, 0.5877], ["N", 0.4982, 0.8304, 0.5842], ["N", 0.5023, 0.3341, 0.5861], ["N", 0.665, 0.6634, 0.5848], ["N", 0.8322, 0.0018, 0.5834], ["N", 0.6635, 0.1667, 0.5839], ["N", 0.8337, 0.4981, 0.5854], ["N", 0.9986, 0.8301, 0.5848], ["N", 0.0013, 0.3333, 0.5863], ["Ga", 0.1674, 0.6675, 0.5444], ["Ga", 0.3327, 0.9971, 0.5428], ["Ga", 0.1657, 0.1691, 0.5429], ["Ga", 0.3318, 0.4998, 0.5453], ["Ga", 0.4992, 0.832, 0.5435], ["Ga", 0.503, 0.3361, 0.5431], ["Ga", 0.6669, 0.6663, 0.5437], ["Ga", 0.8317, 0.9999, 0.5425], ["Ga", 0.6663, 0.1668, 0.5431], ["Ga", 0.8339, 0.5002, 0.544], ["Ga", 0.9997, 0.8311, 0.5434], ["Ga", 0.001, 0.3338, 0.5443], ["N", 0.0, 0.5, 0.5298], ["N", 0.1667, 0.8333, 0.5298], ["N", 0.0, 0.0, 0.5298], ["N", 0.1667, 0.3333, 0.5298], ["N", 0.3333, 0.6667, 0.5298], ["N", 0.3333, 0.1667, 0.5298], ["N", 0.5, 0.5, 0.5298], ["N", 0.6667, 0.8333, 0.5298], ["N", 0.5, 0.0, 0.5298], ["N", 0.6667, 0.3333, 0.5298], ["N", 0.8333, 0.6667, 0.5298], ["N", 0.8333, 0.1667, 0.5298], ["Ga", 0.0, 0.5, 0.4881], ["Ga", 0.1667, 0.8333, 0.4881], ["Ga", 0.0, 0.0, 0.4881], ["Ga", 0.1667, 0.3333, 0.4881], ["Ga", 0.3333, 0.6667, 0.4881], ["Ga", 0.3333, 0.1667, 0.4881], ["Ga", 0.5, 0.5, 0.4881], ["Ga", 0.6667, 0.8333, 0.4881], ["Ga", 0.5, 0.0, 0.4881], ["Ga", 0.6667, 0.3333, 0.4881], ["Ga", 0.8333, 0.6667, 0.4881], ["Ga", 0.8333, 0.1667, 0.4881], ["N", 0.1667, 0.6667, 0.4744], ["N", 0.3333, 1.0, 0.4744], ["N", 0.1667, 0.1667, 0.4744], ["N", 0.3333, 0.5, 0.4744], ["N", 0.5, 0.8333, 0.4744], ["N", 0.5, 0.3333, 0.4744], ["N", 0.6667, 0.6667, 0.4744], ["N", 0.8333, 1.0, 0.4744], ["N", 0.6667, 0.1667, 0.4744], ["N", 0.8333, 0.5, 0.4744], ["N", 0.0, 0.8333, 0.4744], ["N", 1.0, 0.3333, 0.4744], ["Ga", 0.1667, 0.6667, 0.4326], ["Ga", 0.3333, 1.0, 0.4326], ["Ga", 0.1667, 0.1667, 0.4326], ["Ga", 0.3333, 0.5, 0.4326], ["Ga", 0.5, 0.8333, 0.4326], ["Ga", 0.5, 0.3333, 0.4326], ["Ga", 0.6667, 0.6667, 0.4326], ["Ga", 0.8333, 1.0, 0.4326], ["Ga", 0.6667, 0.1667, 0.4326], ["Ga", 0.8333, 0.5, 0.4326], ["Ga", 0.0, 0.8333, 0.4326], ["Ga", 1.0, 0.3333, 0.4326], ["N", 0.0, 0.5, 0.419], ["N", 0.1667, 0.8333, 0.419], ["N", 0.0, 0.0, 0.419], ["N", 0.1667, 0.3333, 0.419], ["N", 0.3333, 0.6667, 0.419], ["N", 0.3333, 0.1667, 0.419], ["N", 0.5, 0.5, 0.419], ["N", 0.6667, 0.8333, 0.419], ["N", 0.5, 0.0, 0.419], ["N", 0.6667, 0.3333, 0.419], ["N", 0.8333, 0.6667, 0.419], ["N", 0.8333, 0.1667, 0.419], ["Ga", 0.0, 0.5, 0.3772], ["Ga", 0.1667, 0.8333, 0.3772], ["Ga", 0.0, 0.0, 0.3772], ["Ga", 0.1667, 0.3333, 0.3772], ["Ga", 0.3333, 0.6667, 0.3772], ["Ga", 0.3333, 0.1667, 0.3772], ["Ga", 0.5, 0.5, 0.3772], ["Ga", 0.6667, 0.8333, 0.3772], ["Ga", 0.5, 0.0, 0.3772], ["Ga", 0.6667, 0.3333, 0.3772], ["Ga", 0.8333, 0.6667, 0.3772], ["Ga", 0.8333, 0.1667, 0.3772], ["N", 0.1667, 0.6667, 0.3635], ["N", 0.3333, 1.0, 0.3635], ["N", 0.1667, 0.1667, 0.3635], ["N", 0.3333, 0.5, 0.3635], ["N", 0.5, 0.8333, 0.3635], ["N", 0.5, 0.3333, 0.3635], ["N", 0.6667, 0.6667, 0.3635], ["N", 0.8333, 1.0, 0.3635], ["N", 0.6667, 0.1667, 0.3635], ["N", 0.8333, 0.5, 0.3635], ["N", 0.0, 0.8333, 0.3635], ["N", 1.0, 0.3333, 0.3635], ["H", 0.3333, 1.0, 0.3417], ["H", 0.1667, 0.1667, 0.3417], ["H", 0.3333, 0.5, 0.3417], ["H", 0.5, 0.8333, 0.3417], ["H", 0.6667, 0.6667, 0.3417], ["H", 0.6667, 0.1667, 0.3417], ["H", 0.8333, 0.5, 0.3417], ["H", 0.0, 0.8333, 0.3417], ["H", 1.0, 0.3333, 0.3417], ["Ga", 0.0031, 0.4999, 0.9988], ["Ga", 0.1703, 0.836, 0.0021], ["Ga", 0.0025, 0.0008, 0.002], ["Ga", 0.1659, 0.3323, 0.997], ["Ga", 0.3314, 0.6644, 0.0003], ["Ga", 0.3331, 0.1672, 0.9999], ["Ga", 0.5001, 0.5009, 0.0006], ["Ga", 0.669, 0.8352, 0.0012], ["Ga", 0.5033, 0.0007, 0.9998], ["Ga", 0.6689, 0.3335, 0.001], ["Ga", 0.8378, 0.667, 0.9997], ["Ga", 0.8373, 0.1684, 0.9985], ["N", 0.1682, 0.6665, 0.0142], ["N", 0.3389, 0.0041, 0.0137], ["N", 0.1694, 0.1688, 0.0136], ["N", 0.3338, 0.4992, 0.0136], ["N", 0.5003, 0.8329, 0.0131], ["N", 0.5015, 0.3346, 0.0133], ["N", 0.6691, 0.6677, 0.0134], ["N", 0.8335, 0.0011, 0.0142], ["N", 0.6681, 0.1671, 0.0137], ["N", 0.8355, 0.4995, 0.0137], ["N", 0.0017, 0.8327, 0.0149], ["N", 0.0025, 0.3339, 0.0133], ["Ga", 0.1664, 0.6658, 0.0554], ["Ga", 0.3345, 0.001, 0.0554], ["Ga", 0.1673, 0.168, 0.0551], ["Ga", 0.3325, 0.4991, 0.055], ["Ga", 0.4996, 0.8332, 0.0552], ["Ga", 0.5002, 0.3335, 0.0552], ["Ga", 0.6673, 0.6668, 0.0553], ["Ga", 0.8333, 0.0009, 0.0555], ["Ga", 0.6673, 0.1667, 0.0551], ["Ga", 0.8342, 0.5001, 0.0552], ["Ga", 0.9997, 0.8329, 0.0558], ["Ga", 0.0006, 0.3335, 0.0546], ["N", 0.0, 0.5, 0.0691], ["N", 0.1667, 0.8333, 0.0691], ["N", 0.0, 0.0, 0.0691], ["N", 0.1667, 0.3333, 0.0691], ["N", 0.3333, 0.6667, 0.0691], ["N", 0.3333, 0.1667, 0.0691], ["N", 0.5, 0.5, 0.0691], ["N", 0.6667, 0.8333, 0.0691], ["N", 0.5, 0.0, 0.0691], ["N", 0.6667, 0.3333, 0.0691], ["N", 0.8333, 0.6667, 0.0691], ["N", 0.8333, 0.1667, 0.0691], ["Ga", 0.0, 0.5, 0.1109], ["Ga", 0.1667, 0.8333, 0.1109], ["Ga", 0.0, 0.0, 0.1109], ["Ga", 0.1667, 0.3333, 0.1109], ["Ga", 0.3333, 0.6667, 0.1109], ["Ga", 0.3333, 0.1667, 0.1109], ["Ga", 0.5, 0.5, 0.1109], ["Ga", 0.6667, 0.8333, 0.1109], ["Ga", 0.5, 0.0, 0.1109], ["Ga", 0.6667, 0.3333, 0.1109], ["Ga", 0.8333, 0.6667, 0.1109], ["Ga", 0.8333, 0.1667, 0.1109], ["N", 0.1667, 0.6667, 0.1246], ["N", 0.3333, 1.0, 0.1246], ["N", 0.1667, 0.1667, 0.1246], ["N", 0.3333, 0.5, 0.1246], ["N", 0.5, 0.8333, 0.1246], ["N", 0.5, 0.3333, 0.1246], ["N", 0.6667, 0.6667, 0.1246], ["N", 0.8333, 1.0, 0.1246], ["N", 0.6667, 0.1667, 0.1246], ["N", 0.8333, 0.5, 0.1246], ["N", 0.0, 0.8333, 0.1246], ["N", 1.0, 0.3333, 0.1246], ["Ga", 0.1667, 0.6667, 0.1663], ["Ga", 0.3333, 1.0, 0.1663], ["Ga", 0.1667, 0.1667, 0.1663], ["Ga", 0.3333, 0.5, 0.1663], ["Ga", 0.5, 0.8333, 0.1663], ["Ga", 0.5, 0.3333, 0.1663], ["Ga", 0.6667, 0.6667, 0.1663], ["Ga", 0.8333, 1.0, 0.1663], ["Ga", 0.6667, 0.1667, 0.1663], ["Ga", 0.8333, 0.5, 0.1663], ["Ga", 0.0, 0.8333, 0.1663], ["Ga", 1.0, 0.3333, 0.1663], ["N", 0.0, 0.5, 0.18], ["N", 0.1667, 0.8333, 0.18], ["N", 0.0, 0.0, 0.18], ["N", 0.1667, 0.3333, 0.18], ["N", 0.3333, 0.6667, 0.18], ["N", 0.3333, 0.1667, 0.18], ["N", 0.5, 0.5, 0.18], ["N", 0.6667, 0.8333, 0.18], ["N", 0.5, 0.0, 0.18], ["N", 0.6667, 0.3333, 0.18], ["N", 0.8333, 0.6667, 0.18], ["N", 0.8333, 0.1667, 0.18], ["Ga", 0.0, 0.5, 0.2218], ["Ga", 0.1667, 0.8333, 0.2218], ["Ga", 0.0, 0.0, 0.2218], ["Ga", 0.1667, 0.3333, 0.2218], ["Ga", 0.3333, 0.6667, 0.2218], ["Ga", 0.3333, 0.1667, 0.2218], ["Ga", 0.5, 0.5, 0.2218], ["Ga", 0.6667, 0.8333, 0.2218], ["Ga", 0.5, 0.0, 0.2218], ["Ga", 0.6667, 0.3333, 0.2218], ["Ga", 0.8333, 0.6667, 0.2218], ["Ga", 0.8333, 0.1667, 0.2218], ["N", 0.1667, 0.6667, 0.2354], ["N", 0.3333, 1.0, 0.2354], ["N", 0.1667, 0.1667, 0.2354], ["N", 0.3333, 0.5, 0.2354], ["N", 0.5, 0.8333, 0.2354], ["N", 0.5, 0.3333, 0.2354], ["N", 0.6667, 0.6667, 0.2354], ["N", 0.8333, 1.0, 0.2354], ["N", 0.6667, 0.1667, 0.2354], ["N", 0.8333, 0.5, 0.2354], ["N", 0.0, 0.8333, 0.2354], ["N", 1.0, 0.3333, 0.2354], ["H", 0.3333, 1.0, 0.2572], ["H", 0.1667, 0.1667, 0.2572], ["H", 0.3333, 0.5, 0.2572], ["H", 0.5, 0.8333, 0.2572], ["H", 0.6667, 0.6667, 0.2572], ["H", 0.6667, 0.1667, 0.2572], ["H", 0.8333, 0.5, 0.2572], ["H", 0.0, 0.8333, 0.2572], ["H", 1.0, 0.3333, 0.2572], ["N", 0.2883, 0.7432, 0.7012], ["Sr", 0.9612, 0.6476, 0.8712], ["Hf", 0.5182, 0.6728, 0.6563], ["O", 0.2224, 0.4029, 0.8482], ["Hf", 0.8503, 0.8423, 0.9407], ["O", 0.076, 0.8263, 0.8022], ["N", 0.7867, 0.759, 0.7976], ["Hf", 0.4103, 0.4084, 0.7668], ["O", 0.8096, 0.1528, 0.6364], ["O", 0.4099, 0.9579, 0.7996], ["Hf", 0.8374, 0.3316, 0.9356], ["O", 0.1935, 0.6802, 0.7583], ["O", 0.2003, 0.8479, 0.8591], ["O", 0.6687, 0.8271, 0.6358], ["Hf", 0.0099, 0.9877, 0.8864], ["O", 0.557, 0.8583, 0.7391], ["O", 0.7704, 0.1103, 0.6895], ["N", 0.6066, 0.7303, 0.6952], ["N", 0.1768, 0.3393, 0.9574], ["Hf", 0.864, 0.9386, 0.8231], ["Hf", 0.6478, 0.7964, 0.7725], ["N", 0.9428, 0.9756, 0.6863], ["N", 0.1703, 0.6737, 0.9092], ["N", 0.6722, 0.167, 0.9109], ["Hf", 0.2333, 0.8207, 0.8188], ["O", 0.4982, 0.325, 0.9156], ["Hf", 0.1522, 0.2634, 0.8161], ["O", 0.6649, 0.8311, 0.9595], ["O", 0.9906, 0.3591, 0.9081], ["Hf", 0.6365, 0.1494, 0.6629], ["O", 0.6628, 0.6657, 0.9146], ["Sr", 0.7305, 0.3437, 0.7979], ["O", 0.5419, 0.6096, 0.7502], ["N", 0.0246, 0.3294, 0.7954], ["Hf", 0.3383, 0.8696, 0.6638], ["N", 0.0092, 0.5081, 0.9581], ["Hf", 0.3309, 0.8334, 0.8894], ["O", 0.1689, 0.1536, 0.904], ["O", 0.654, 0.1599, 0.8357], ["Hf", 0.1571, 0.4869, 0.9322], ["N", 0.843, 0.655, 0.6399], ["O", 0.9928, 0.8271, 0.9118], ["N", 0.548, 0.6117, 0.8527], ["Hf", 0.867, 0.5069, 0.6639], ["O", 0.3475, 0.1777, 0.9598], ["Hf", 0.419, 0.6602, 0.7211], ["O", 0.3954, 0.3086, 0.73], ["O", 0.2699, 0.2317, 0.7868], ["Hf", 0.3699, 0.5983, 0.8363], ["O", 0.0234, 0.1028, 0.8475], ["Hf", 0.0443, 0.7, 0.9396], ["Sr", 0.3926, 0.951, 0.743], ["Hf", 0.4839, 0.6587, 0.9363], ["O", 0.7325, 0.3424, 0.6927], ["O", 0.278, 0.485, 0.746], ["O", 0.0161, 0.5056, 0.6391], ["Hf", 0.2941, 0.2943, 0.9317], ["O", 0.3445, 0.5183, 0.6868], ["N", 0.0224, 0.4663, 0.6991], ["Hf", 0.9513, 0.1184, 0.6568], ["O", 0.1778, 0.839, 0.9634], ["O", 0.5103, 0.5093, 0.96], ["Hf", 0.1807, 0.5198, 0.7798], ["O", 0.9973, 0.0, 0.6329], ["O", 0.5172, 0.8158, 0.9071], ["O", 0.1979, 0.6255, 0.8171], ["N", 0.1356, 0.3112, 0.6475], ["N", 0.9527, 0.6816, 0.6907], ["Hf", 0.6853, 0.0154, 0.9337], ["O", 0.1252, 0.8763, 0.7393], ["Hf", 0.0892, 0.6735, 0.7211], ["O", 0.7662, 0.4875, 0.8402], ["Sr", 0.1339, 0.1054, 0.7405], ["O", 0.0018, 0.069, 0.7905], ["O", 0.3397, 0.4943, 0.914], ["O", 0.9022, 0.6061, 0.7515], ["Sr", 0.7095, 0.5805, 0.7208], ["O", 0.5779, 0.4497, 0.7935], ["Hf", 0.4847, 0.1421, 0.9354], ["O", 0.336, 0.653, 0.9605], ["Hf", 0.6768, 0.7848, 0.8779], ["O", 0.4952, 0.4947, 0.6396], ["Hf", 0.1715, 0.5035, 0.667], ["N", 0.8391, 0.6623, 0.9589], ["O", 0.1706, 0.8654, 0.6423], ["Hf", 0.7677, 0.9219, 0.7103], ["N", 0.8192, 0.1662, 0.959], ["Sr", 0.5977, 0.2891, 0.8719], ["O", 0.9855, 0.9842, 0.9637], ["O", 0.7122, 0.9446, 0.85], ["Hf", 0.6713, 0.5019, 0.9356], ["Hf", 0.5726, 0.9606, 0.8224], ["O", 0.5164, 0.0069, 0.9594], ["O", 0.4117, 0.8032, 0.851], ["Hf", 0.9769, 0.8293, 0.6618], ["Hf", 0.6827, 0.5974, 0.8256], ["O", 0.3199, 0.4766, 0.7994], ["O", 0.3758, 0.0171, 0.9044], ["N", 0.4996, 0.9965, 0.6374], ["N", 0.8518, 0.8046, 0.8574], ["Sr", 0.3664, 0.3183, 0.6774], ["O", 0.6836, 0.3278, 0.6392], ["N", 0.7301, 0.9945, 0.7941], ["O", 0.944, 0.1655, 0.7318], ["N", 0.334, 0.6832, 0.643], ["Hf", 0.8582, 0.2865, 0.7155], ["Hf", 0.9532, 0.7887, 0.7676], ["O", 0.7847, 0.2569, 0.755], ["O", 0.8037, 0.4827, 0.9093], ["O", 0.6658, 0.3358, 0.9599], ["O", 0.4584, 0.0503, 0.6886], ["Sr", 0.8672, 0.1942, 0.8704], ["Hf", 0.889, 0.1565, 0.773], ["N", 0.8357, 0.9695, 0.906], ["O", 0.4988, 0.7439, 0.8034], ["N", 0.8285, 0.8518, 0.7434]]}, "definitions": "The barrier for holes is the channel's valence edge less the insulator's, and that for electrons is the insulator's conduction edge less the channel's. By our own rule, the glass's valence edge passes over one filled level for every 20 anions, which in oxides usually puts it 0.2 to 0.7 eV under the highest, and with nitrogen can put it further. Its conduction edge passes over up to as many empty levels that are spread over fewer than ten atoms.", "run_times": ["r²SCAN and HSE06 on the channel's crystal (4 atoms): 11 s on 16 vCPUs (Intel Xeon).", "melt, quench and vibrations of the glass with PET-MAD, 6 runs (103 atoms): 1,780 to 2,377 s each on 4 vCPUs (AMD EPYC).", "r²SCAN relaxation of the glass in the DFT code, 6 runs (103 atoms): 278 to 974 s each on 16 vCPUs (AMD EPYC, Intel Xeon).", "levels of the glass in the DFT code, once with HSE06 and twice with dielectric-dependent PBE0, 6 runs (103 atoms): 514 to 1,529 s each on 16 vCPUs (AMD EPYC, Intel Xeon).", "melt and quench of the insulator on the channel with PET-MAD, 10 runs (284 atoms): 1,105 to 1,804 s each on 16 vCPUs (AMD EPYC, Intel Xeon).", "r²SCAN relaxation of the stack in the DFT code, 10 runs (374 atoms): 519 to 930 s each on 16 vCPUs (AMD EPYC, Intel Xeon)."]}